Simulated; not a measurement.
{"fragment": "CH2CHNH2", "formula": "C2H5N", "face": "NiSi₂(111)", "about": "Part of a network of reactions for the thermal atomic layer deposition of NiSi2 on itself. The slab was cut from the crystal at rev-vdW-DF2's lattice (a = 5.437 Å), and is 10.9 Å thick, with its lowest 50% of atoms held and Si outermost. In rev-vdW-DF2 it had the lowest surface energy of 18 endings of 9 low-index faces that aren't polar, each in its smallest cell, at chemical potentials midway between those of the film's equilibria with its two neighbouring solids. In rev-vdW-DF2's tests of this slab with Cl, CO and an adatom, a finer k-mesh than the energies' moved an energy of adsorption by up to 0.02 eV (2.5%), a wider cell (where the site was the same) by 0.009 eV (1.1%), and more held layers by 0.01 eV (1.2%), where the percentages are of those energies' mean size.", "method": "Plane-wave PAW DFT. rev-vdW-DF2 made the structures and vibrations, from starts that learned potentials proposed, and r²SCAN+rVV10, optB88-vdW and RPBE are single points on those structures. optB88-vdW is close kin to rev-vdW-DF2, so their agreement shows little, and RPBE has no dispersion, so it binds large fragments too weakly. A star marks what is adsorbed. Each fragment is alone in its cell on a clean face, where a film that grows is crowded and rough. Energies are electronic, with no zero-point energy unless they say so. The slab is Ni36Si72, with its lowest 54 atoms held, in a cell of 1.15 nm² by 27.5 Å, with a dipole correction. Its k-mesh is 2×2 shifted for structures and 3×3 shifted for energies, which are extrapolated from a Gaussian smearing of 0.2 eV. Each energy had a search for lower electronic states. rev-vdW-DF2's also tested for a magnet, and the other methods have spin only where it found one. Free molecules and solids were relaxed in rev-vdW-DF2 too, in cells and meshes of their own, and each method has one cutoff for them and the slab. Atoms count as bonded within 1.22 times the sum of their covalent radii plus 0.1 Å, and hollows of different stacking aren't told apart. Wavenumbers are with the slab held still, so by the reduced mass the stretch of a bond to one of its atoms is too low, by up to about half where that atom is much the lighter.", "search": "The learned potential PET-MAD relaxed 112 starts, which were made by docking it at random sites. It then tried 64 changes to the lowest. Another learned potential relaxed 144 more starts. DFT relaxed 5 of the proposed structures.", "known_errors": ["Against 9 binding energies of H, O and small molecules on Ru, Rh and Ir, derived from measurements, the mean absolute error was 0.33 eV (29% of the mean size) in rev-vdW-DF2, 0.49 (43%) in r²SCAN+rVV10, 0.33 (29%) in optB88-vdW and 0.29 (25%) in RPBE. In rev-vdW-DF2, all of them were too strong. RPBE's error is mostly that of NH₃ and two alkanes, which it binds too weakly or not at all. In rev-vdW-DF2, 7 differences between them of over 0.2 eV (0.61 on average) were 25% off, and 100% had the right sign. So rev-vdW-DF2 missed our pass mark (0.2 eV and 25%, with differences under 50% off and 85% right in sign). Trends between faces are barely tested. No measured case had a halogen, a precursor or a large ligand, or was on Mo or a compound.", "A random 75 early fragments were searched again, about three times as hard and from another seed. In rev-vdW-DF2 that found a state over 0.1 eV lower (3% of a mean formation energy) in 6 of them, by at most 0.8 eV. The larger ones among them had had about 50 to 65 starts on PET-MAD, where later ones have 112."], "adsorption_energy_eV": {"reaction": "CH2CHNH2(g) → CH2CHNH2*", "rev-vdW-DF2": -1.08, "r²SCAN+rVV10": -1.25, "optB88-vdW": -1.09, "RPBE": -0.26, "range": "0.99 eV, 108% of their mean size (0.17 eV without RPBE)", "signs": "agree"}, "formation_energy_eV": {"reaction": "2 CH4(g) + NH3(g) → CH2CHNH2* + 3 H2(g)", "rev-vdW-DF2": 1.71, "r²SCAN+rVV10": 1.88, "optB88-vdW": 1.67, "RPBE": 2.76, "range": "1.09 eV, 54% of their mean size (0.21 eV without RPBE)", "signs": "agree"}, "desorption": {"about": "Whole, by detailed balance with an ideal gas, assuming that every collision sticks with no barrier, on 15 sites a nm². It may react sooner. The adsorbate's atoms vibrate harmonically on a rigid slab, with imaginary modes and those under 50 cm⁻¹ raised to that, which understates the entropy of what is loosely bound.", "°C": [200, 300, 400], "rev-vdW-DF2_zero_point_change_on_adsorbing_eV": 0.08, "free_energy_of_adsorption_at_10_Pa_eV": {"rev-vdW-DF2": [0.37, 0.66, 0.96], "r²SCAN+rVV10": [0.2, 0.49, 0.79], "optB88-vdW": [0.36, 0.65, 0.95]}, "log10_rate_constant_per_s": {"rev-vdW-DF2": [8.0, 9.9, 11.2], "r²SCAN+rVV10": [6.2, 8.4, 9.9], "optB88-vdW": [7.9, 9.8, 11.1], "range": [1.8, 1.5, 1.3]}, "unbound_at_this_structure_or_too_weakly_bound_for_a_rate_in": ["RPBE"]}, "in_rev-vdW-DF2": {"bonded": "C to 1 Si (×2); N to 1 Si", "bonds_to_the_slab_Å": {"C1–Si(s)": [1.95], "C4–Si(s)": [2.07], "N6–Si(s)": [2.04]}, "own_bonds_Å": {"C1–H2": 1.1, "C1–H3": 1.11, "C1–C4": 1.54, "C4–H5": 1.1, "C4–N6": 1.52, "N6–H7": 1.03, "N6–H8": 1.03}, "bader_charge_e": -1.15, "bader_charges_e": {"C1": -0.59, "H2": 0.02, "H3": -0.01, "C4": -0.22, "H5": 0.01, "N6": -1.14, "H7": 0.37, "H8": 0.38}, "work_function_eV": {"clean": 4.74, "with_it": 3.79}, "largest_move_of_a_slab_atom_Å": 0.35, "wavenumbers_cm-1": "144 182 238 329 413 458 583 648 695 802 936 1010 1070 1099 1176 1209 1292 1374 1526 2888 2926 2971 3263 3344", "poses_and_their_eV_above_it_on_the_structures_mesh": [["C to 1 Si (×2); N to 1 Si", 0.0], ["C to 1 Si", 0.06], ["C to 1 Si (×2); N to 1 Si", 0.11], ["C to 1 Si (×2)", 0.27], ["C to 1 Si; C to 1 Ni; N to 1 Si", 0.41]], "structure_Å": "C1 0.00 0.00 1.79; H2 0.07 1.03 2.18; H3 -0.65 -0.56 2.50; C4 1.42 -0.61 1.76; H5 1.96 -0.32 2.68; N6 1.33 -2.13 1.78; H7 0.64 -2.43 2.49; H8 2.24 -2.51 2.05; Si(s) -0.86 0.14 0.05; Si(s) 2.58 0.03 0.17; Si(s) 0.95 -3.04 -0.01"}, "run_times": ["a search for a fragment's poses with the learned potential PET-MAD (116 atoms): 704 s on 16 vCPUs (Intel Xeon).", "relaxations with a learned potential, and not DFT (116 atoms): 16 s on one shared H100.", "rev-vdW-DF2 relaxation of a slab, 6 runs (108 to 116 atoms): 33 to 294 s each on 16 vCPUs (AMD EPYC, Intel Xeon).", "rev-vdW-DF2 single point on a slab, with a search for lower electronic states, 4 runs (108 to 116 atoms): 26 to 1,175 s each on 16 vCPUs (AMD EPYC, Intel Xeon).", "r²SCAN+rVV10 single point on a slab, with a search for lower electronic states, 2 runs (108 to 116 atoms): 128 to 378 s each on 16 vCPUs (AMD EPYC, Intel Xeon).", "optB88-vdW single point on a slab, with a search for lower electronic states, 2 runs (108 to 116 atoms): 47 to 55 s each on 16 vCPUs (AMD EPYC).", "RPBE single point on a slab, with a search for lower electronic states, 2 runs (108 to 116 atoms): 33 to 45 s each on 16 vCPUs (AMD EPYC).", "rev-vdW-DF2 force constants of an adsorbate by finite differences in the DFT code, 2 runs (116 atoms): 314 to 361 s each on 16 vCPUs (AMD EPYC)."]}